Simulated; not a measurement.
{"formula": "Pd4BBi", "space_group": "C2/c", "property": "electric field gradients and quadrupole couplings", "method": {"name": "r²SCAN", "program": "our DFT code", "known_error": "In our tests on 74 crystals, 83 quadrupole couplings of various elements lay typically 10% from the measured ones, and within 25% four times in five, though small ones can be far off."}, "notes": ["The gradients are for atoms at rest. Vzz is the tensor's principal value of largest size. A coupling is the size of eQVzz/h, for the isotope's tabulated quadrupole moment Q (Stone, IAEA, INDC(NDS)-0833, 2021, and for Bi arXiv:2503.19488). A site's number counts its element's sites in the structure's order. The gradients are calculated with harder PAW data than usual, which can change the gradients at elements other than Bi by about a tenth.", "Spin–orbit coupling is left out, which can move the gradients at and beside Bi. In our tests it moved some heavy elements' by next to nothing, and Bi's in Bi₂Se₃ by over half."], "caution": "Some of these results are doubtful; see the notes after them.", "structure": {"cell": {"a": 13.18, "b": 5.069, "c": 5.897, "beta": 106.55}, "sites": [["Pd", "8f", 0.0989, 0.1016, 0.9457], ["Pd", "8f", 0.2031, 0.4052, 0.65], ["B", "4c", 0.25, 0.25, 0], ["Bi", "4e", 0, 0.3693, 0.25]], "relaxed_in": "r²SCAN", "starting_structure": "a calculated one from the Alexandria database"}, "values": {"sites": {"Pd1": {"Vzz_1e21_V_per_m2": -3.26, "asymmetry": 0.18, "isotope": "105Pd", "quadrupole_coupling_size_MHz": 52.1, "highest_NQR_line_MHz": 15.5}, "Pd2": {"Vzz_1e21_V_per_m2": -3.87, "asymmetry": 0.68, "isotope": "105Pd", "quadrupole_coupling_size_MHz": 61.8, "highest_NQR_line_MHz": 17.2}, "B": {"Vzz_1e21_V_per_m2": 0.27, "asymmetry": 0.72, "isotope": "11B", "quadrupole_coupling_size_MHz": 0.268, "highest_NQR_line_MHz": 0.145}, "Bi": {"Vzz_1e21_V_per_m2": -19.7, "asymmetry": 0.42, "Vzz_axis": "along b", "isotope": "209Bi", "quadrupole_coupling_size_MHz": 201, "highest_NQR_line_MHz": 33.0}}}, "ground_state": {"method": "r²SCAN", "program": "our DFT code", "energy_above_hull_meV_per_atom": 27, "magnetic_order": "none"}, "notes_on_the_results": {"notes": ["By Löwdin's projections, Bi's p orbital along the axis of Vzz holds 1.09 electrons, and the two across it 1.00 each on average. These counts move charge from anions to cations, so they compare only between sites with like neighbours, and to about 0.03 electron. In our tests an imbalance of under 0.2 electron followed the gradient poorly.", "The gradient at Pd1 and Pd2 is what is left of large parts that cancel. In our repeats of gradients over 0.3 × 10²¹ V/m² that passed our other checks, our DFT code's and VASP's sizes differed by over a quarter at 3 of 36 sites of Pd and 12 of 55 of Pt.", "At Pd1, Pd2 and B, a coarser mesh of k-points may change the gradient by up to a quarter, or by 0.04 × 10²¹ V/m² where it is small."]}, "run_times": {"this_property": ["Our DFT code, r²SCAN single point with electric field gradients, 2 runs (12 atoms, 800 eV cutoff): 36 s (480 k-points) and 54 s (1,024 k-points) on 16 vCPUs (AMD EPYC).", "Our DFT code, r²SCAN single point (12 atoms, 480 k-points): 20 s on 16 vCPUs (AMD EPYC).", "Together these used 29 vCPU-minutes."]}}